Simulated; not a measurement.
{"formula": "Mg2ZnSe2S", "space_group": "Cmc2_1", "property": "point defect", "of": {"defect": "F on S's site"}, "method": {"name": "r²SCAN supercell at one k-point, searched from several starting structures in PBEsol, corrected for its size, and set against HSE06's band edges", "program": "VASP 6.6.1, with our DFT code for the band edges and the permittivity, and pydefect 0.10.1 for the correction"}, "notes": ["Charges from +1 to −1 were calculated, in a supercell of 48 atoms whose images lie 9.6 Å apart. There, at one mean-value k-point, away from Γ, VASP relaxed twelve defect structures with PBEsol, and then, with r²SCAN, the best at each charge that the defect held. A relaxation stops, often at its first step in the second functional, once it is predicted to gain under 4 meV more in the first or 8 meV in the second, and that gain is counted. One that runs out of steps may have up to 50 meV left. The size correction (after Kumagai and Oba) uses a static permittivity of 7.2 to 7.8 by axis.", "The remaining notes are on the crystal's structure and ground state.", "The gap in r²SCAN is typically 20 to 30% too narrow, by our tests."], "caution": "Some of these results are doubtful; see the notes after them.", "values": {"host_band_gap_eV": 3.53, "stable_charges": [1, -1], "transition_levels": [{"charges": "+1/-1", "above_valence_band_eV": 2.66, "below_conduction_band_eV": 0.87}], "formation_energy_with_fermi_level_at_valence_band_top_eV": {"+1": -0.68, "-1": 4.65}, "formation_energy_with_fermi_level_in_mid_gap_eV": 1.09, "growth_for_these_energies": {"favours_the_defect": "most", "chemical_potentials_from_elements_at_0_K_eV": {"F": -5.13, "S": -2.11}, "in_equilibrium_with": ["the phases into which the crystal would decompose, in its place", "elemental Zn", "solid MgS from the Materials Project", "solid MgSe from the Materials Project", "solid ZnSe from the Materials Project", "solid MgF₂ from the Materials Project"]}}, "structure": {"cell": {"a": 12.335, "b": 7.063, "c": 6.575}, "sites": [["Mg", "8b", 0.1598, 0.1744, 0], ["Zn", "4a", 0, 0.3483, 0.4813], ["Se", "8b", 0.1596, 0.1752, 0.6086], ["S", "4a", 0, 0.3472, 0.1233]], "relaxed_in": "r²SCAN", "starting_structure": "a calculated one from the Alexandria database"}, "ground_state": {"method": "r²SCAN", "program": "our DFT code", "energy_above_hull_meV_per_atom": 30, "magnetic_order": "none"}, "notes_on_the_results": {"notes": ["Aligned by the mean electrostatic potential, HSE06's valence-band top lies 0.38 eV below r²SCAN's, and its conduction-band bottom 0.03 eV above r²SCAN's, whose gap is 3.12 eV with the supercell's settings. Unless it is said below, a deep level stays put while those edges move, so its depth changes by that edge's shift.", "The level (+1/−1) takes more than one electron at once (negative U), and there the charge 0 lies 0.30 eV higher with its electron self-trapped (and its self-interaction taken out).", "At a charge of +1, it has 2 Mg at 1.93 Å, where S had 2 Zn at 2.35 Å and 2 Mg at 2.46 Å (of which 2 Zn are now 3.39 to 3.49 Å away), and lies 0.7 Å off the site, and 2 Zn atoms have moved 0.6 to 0.7 Å away from the defect's site. At a charge of −1, it has 2 Mg at 1.88 Å, where S had 2 Zn at 2.35 Å and 2 Mg at 2.46 Å (of which 2 Zn are now 3.01 to 3.04 Å away), and lies 1.4 Å off the site, and one Zn atom has moved 0.8 Å towards the defect's site.", "These energies put the crystal 30 meV per atom above its competing phases of other formulas, so it is taken as level with them, which narrows the chemical potentials' range or fixes them.", "The following capture's numbers are only for information, and aren't settled, since one of its two states is never stable. At a charge of 0 the defect can capture a hole from the valence-band top, which frees 2.97 eV. The atoms then move, by 6.7 amu^½ Å in mass-weighted distance, and give 1.13 eV to phonons, so the emission peaks at 1.83 eV. Of that relaxation, 0.13 eV is the correction for the cell's size, mostly for the ions' polarisation beyond it. The motion and its forces are only those within the cell. By the forces that set off that motion, the phonons' mean energy is 23 meV, and so the Huang–Rhys factor is 48. That makes the band 0.38 eV wide at half its height in the cold, and 0.59 eV at 300 K. The two states' parabolas cross 0.74 eV up, which is the classical barrier to capture without light. Any error in HSE06's gap passes into these energies. This capture is at the level (+1/0), 2.97 eV above the valence-band top and 0.57 eV below the conduction-band bottom. That isn't among the levels above, since the state at a charge of 0 misses being stable by 0.30 eV where it comes nearest. In that state the electron traps itself. 40% of its orbital is on one Zn, with 25% in all on two Se and 6% on one S nearby. The Zn's bond to S, of 2.26 Å, lengthens by 0.12 Å, and its 2 bonds to Se, of 2.37 Å, lengthen by 0.12 Å. The Zn moves 0.83 Å relative to those neighbours.", "With the Fermi level at the valence-band top, the formation energy is 2.29 eV at a charge of 0. By these runs that charge is never stable.", "F₂ is taken as no richer than at 1000 K and 1 bar, and all else is at 0 K. With the Fermi level less than 0.68 eV above the valence-band top its energy is below zero, so it would form until it had pushed the Fermi level back.", "Only the nearest neighbours are listed, so longer bonds may be left out. HSE06 often makes so wide a gap too narrow, by a few tenths of an eV or, in the widest, by over 2 eV, so levels may lie further from one edge or both than is given, and one just inside the true gap may be missed. The edges' error also passes into the formation energies of charged states, and of those with a shallow or localised carrier."], "on_the_method": {"known_error": "Twenty donors' levels were 0.15 eV from measured ones on average, but the seven deeper than 0.1 eV were 0.4 off and the worst 1.4; formation energies were 0.5 eV off for Schottky and Frenkel pairs, nearly all in halides, and a like calculation of neutral oxygen vacancies was 0.8 eV off."}}, "run_times": {"this_property": ["Our DFT code, r²SCAN single point (12 atoms, 36 k-points): 10 s on 4 vCPUs (AMD EPYC).", "Our DFT code, HSE06 single point (12 atoms, 3×3×3 k-mesh): 38 s on 16 vCPUs (AMD EPYC).", "Our DFT code, r²SCAN single point with band energies (12 atoms, 64 k-points, bands at 4 k-points): 14 s on 4 vCPUs (AMD EPYC).", "Our DFT code, r²SCAN DFPT Γ-point phonons, permittivity and Born charges with their ground state (12 atoms, 36 k-points, further k-points of its own for the field's response): 40 s on 16 vCPUs (AMD EPYC).", "pydefect, finite-size charge corrections, 15 runs: 2 to 4 s each on 4 vCPUs, summing to 35 s.", "Its runs, timed or not, include those on the perfect crystal, and any on an element, but not those behind its hull of competing phases."]}}